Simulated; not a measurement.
{"formula": "Eu2AgSi3", "space_group": "Fddd", "property": "magnetic ground state among collinear orders", "method": {"name": "r²SCAN", "program": "dft", "known_error": "On compounds whose moments are Eu's in our tests, it told rightly whether a magnet has a net moment or is an antiferromagnet in 40 of 65, gave a net moment to 25 of the 51 antiferromagnets, and gave moments to all 6 that have no magnetic order. Its competing phases and elements may have used any of our builds. Put on one zero, their energies agreed within 0.13 meV per atom in nine of ten, but about one magnetic run in fifty ended in another state."}, "notes": ["The moments are spins alone, and a site's is that within a sphere whose radius is about 0.4 of its atom's shortest bond.", "A label such as Eu1 counts that element's sites, in the structure's order.", "The polarisation is averaged over about 0.1 eV.", "Eu's filled 4f levels lie too high, and can add states of one spin at the Fermi level, so the polarisation may be far too large.", "r²SCAN puts Eu's filled 4f levels too high, which narrows the gap of a compound of divalent Eu or closes it, and its volume can be 5% too small.", "r²SCAN can choose the wrong magnetic order in a metal."], "caution": "Some of these results are doubtful; see the notes after them.", "values": {"magnetic_order": "ferromagnetic", "kind_of_order_is_decided_in_this_method": true, "net_moment_μB_per_formula_unit": 14.02, "magnetisation_T": 1.22, "site_moments_μB": {"Eu1": 6.83, "Eu2": 6.76}, "spin_polarisation_at_fermi_level_percent": 80, "list_of_orders": [{"order": "parallel spins", "energy_meV_per_magnetic_atom": 0}, {"order": "spins opposed in half of the Eu1–Eu2 pairs at 4.19 Å and all at 4.44 Å", "energy_meV_per_magnetic_atom": 7.8}, {"order": "spins opposed in half of the Eu1–Eu2 pairs at 4.19 Å and half at 4.44 Å", "energy_meV_per_magnetic_atom": 8.3}, {"order": "spins opposed in half of the Eu1–Eu2 pairs at 4.19 Å and none at 4.44 Å", "energy_meV_per_magnetic_atom": 8.4}, {"order": "spins opposed in all of the Eu1–Eu2 pairs at 4.19 Å and all at 4.44 Å", "energy_meV_per_magnetic_atom": 9.4}]}, "structure": {"origin_choice": 2, "cell": {"a": 8.37, "b": 14.508, "c": 17.586}, "sites": [["Eu", "16g", 0.125, 0.125, 0.0006], ["Eu", "16g", 0.125, 0.125, 0.5017], ["Ag", "16f", 0.125, 0.2919, 0.125], ["Si", "16f", 0.125, 0.4631, 0.125], ["Si", "32h", 0.1172, 0.2941, 0.8773]], "relaxed_in": "r²SCAN", "starting_structure": "a measured one from the Crystallography Open Database"}, "ground_state": {"method": "r²SCAN", "program": "dft", "energy_above_hull_meV_per_atom": 0}, "notes_on_the_results": {"notes": ["By their coarse meshes of k-points, the list's energies can be several meV off.", "This is the lowest state found from 19 collinear starts. The list's distances and energies, per Eu, are from rougher runs with fewer k-points, on the structure relaxed from parallel spins. With the two compared states relaxed and with the full k-points, the best other state (spins opposed in half of the pairs at 4.19 Å and none at 4.44 Å) lies 8.9 meV per Eu higher. The list leaves out further states, from +10.0 up."]}}